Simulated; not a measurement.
{"formula": "Co3Cu", "space_group": "R-3m", "property": "optical response and colour of a metal", "method": {"name": "r²SCAN", "program": "dft", "known_error": "In our tests on 21 metals, its reflectance near 633 nm missed the measured one by 4 percentage points in the median, but by 19 to 28 in copper, TiN and AuAl₂, and in an earlier test by 38 in VN."}, "notes": ["The spectrum is that of independent particles, without local fields or spin–orbit coupling. The free electrons' damping isn't calculated, but taken as 0.1 eV. The transitions between bands are smeared by 0.1 eV, and their lifetimes, which would smooth peaks and dips, are left out.", "A reflectance is a flat surface's at normal incidence, and the colour is that of its mirror reflection in daylight. They and ε are means over polarisations. The film is free-standing and has that mean ε, and the sunlight is AM1.5G. The sphere is far smaller than the wavelength, and a value for a range is a mean over photon energy. The dip is the lowest clear local minimum from 390 to 750 nm, and its place is only rough.", "r²SCAN puts the filled d bands of Cu too high, so any transitions from them begin too low, in a true metal by some tenths of an eV. These are the figures of the magnetic order that is given, and can change much with that order. The plasma energy and colour can be far off if the moments are false.", "The lowest plasmon is taken as the first energy at which ε₁ rises through zero with an ε₂ under 2, or under 5 if that zero is sharp. The strongest peak of energy loss can lie far higher. Over 8 eV ε₁ often grazes zero, so the plasmon can be many eV wide, and another zero could have counted. Its energy hasn't been tested against measurement.", "The remaining notes are on the crystal's structure and ground state.", "r²SCAN puts the magnetic metals Cr, Fe and Co too low in energy beside many of their compounds, so one that has been made can seem unstable, most of all where that element is among its competing phases.", "r²SCAN can give a metal moments that are too large, or that the real one lacks, and can choose the wrong order."], "structure": {"cell": {"a": 2.478, "c": 24.714}, "sites": [["Co", "3a", 0, 0, 0], ["Co", "6c", 0, 0, 0.252], ["Cu", "3b", 0, 0, 0.5]], "relaxed_in": "r²SCAN", "starting_structure": "a calculated one from the Alexandria database"}, "values": {"unscreened_plasma_energy_of_free_electrons_eV": 7.14, "least_unscreened_plasma_energy_over_polarisations_eV": 6.57, "polarisation_of_plasmon_and_onset": "across c", "lowest_plasmon_eV": 11.86, "interband_onset_eV": null, "reflectance_percent": {"450 nm": 58, "550 nm": 63, "633 nm": 65, "650 nm": 66}, "permittivity_at_633_nm": {"ε1": -10, "ε2": 20}, "dip_in_reflectance": {"wavelength_nm": 420, "reflectance_percent": 57}, "interband_ε2": {"0.5 eV": 45, "0.75 eV": 40, "1 eV": 32, "1.25 eV": 25, "1.5 eV": 22, "2 eV": 19, "3 eV": 14, "5 eV": 4.3}, "plasmonic_quality_−ε1/ε2_at_633_nm": 0.51, "colour_CIELAB": {"L*": 83, "a*": 1, "b*": 4, "C*": 4}, "sunlight_absorbed_by_an_opaque_piece_percent": 30, "daylight_through_a_10_nm_film_percent": 23, "width_of_hyperbolic_range_eV": 0.0, "absorption_of_a_small_sphere_in_water_um2_per_um3": {"400 to 700 nm": 15, "700 to 1350 nm": 4.0}, "mean_interband_ε2_from_800_to_2500_nm": 32}, "ground_state": {"method": "r²SCAN", "program": "dft", "energy_above_hull_meV_per_atom": 71, "magnetic_order": "ferromagnetic"}, "notes_on_the_results": {"notes": ["The free electrons' plasma energy is 7.14 eV (7.4 across c and 6.6 along c). The plasmon is given for light polarised across c, where the crystal conducts best. That polarisation's ε₁ first rises through zero at 10.57 eV, but with an ε₂ of 2.2 that is too damped to count as a plasmon. With such a loss a zero counts only if its width is under a fifth of its energy, and this one's width is more than that energy. The lowest zero that is sharp, or has little loss, is the plasmon at 11.86 eV.", "Up to 8 eV, the mean ε₂ of the transitions between bands has a local peak of 5.4 at 6.9 eV. For light polarised across c, the ε₂ of the transitions between bands is already over 1 at 0.3 eV, the lowest energy that is looked at, so no onset is given. A clear window, in which it stays under 1 just above the plasmon, is looked for only where the plasmon lies under 5 eV.", "At 633 nm, depending on the polarisation, it reflects 67% across c and 63% along c, a contrast of 3 points by the unrounded values.", "The absorption of a small sphere of it in water has no strong, clear peak between 0.5 and 5 eV, but rises to 120 μm² per μm³ by 5 eV. The sphere's plasmon needs ε₁ near −3.5 and a small ε₂.", "From 6.66 eV to 6.87 eV, ε₁ is negative for one polarisation and positive for another. But to count as hyperbolic it has to be larger in size than ε₂ in both, and no such range is 0.05 eV wide. Within that stretch it comes nearest at 6.80 eV, where ε is −0.66 + 5.1i across c and 0.21 + 4.9i along c."]}, "run_times": {"this_property": ["r²SCAN single point with independent-particle optics (4 atoms, 5,400 k-points, 71 bands, k·p interpolation between the k-points, spin-polarised): 1.7 min on 16 vCPUs (AMD EPYC)."]}}